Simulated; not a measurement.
{"formula": "La2FeIn8", "space_group": "P4/mmm", "property": "orbital make-up of the electronic states", "method": {"name": "r²SCAN, with Löwdin's projections of the states", "program": "our DFT code", "known_error": "In our tests on 61 crystals, our DFT code and VASP agreed within 0.05 eV on a centre and 1 point on a share nine times in ten, but another choice of orbitals often changes a share by 10 to 60% of itself, and typically moves a centre by 0.1 eV, or by 0.3 for an early metal's d and 0.7 for a metal's p."}, "notes": ["Our DFT code projects the states on free atoms' orbitals, made orthogonal by Löwdin's method, and our own script averages over energy, so counts and shares are approximate.", "A shell's centre is the mean energy of the middle 80% of its filled states, over all its element's atoms, and its marks are the means around their 10% and 90% points. Its count includes its share of the bonds, so a formally empty shell has one too.", "Energies are from the Fermi level, and states are counted down to −12 eV, or −17 for La 5d, In 5s and In 5p. A shell may have gaps between its marks, so its centre is a mean and needn't be a level. Weight in a distant band can pull a mark far out, and the centre too.", "Densities of states are of both spins, and are converged to about 5%, except beside narrow peaks and in dips. Those at the Fermi level are averaged over about 0.1 eV, so beside a steep edge they take in its tail.", "The rest of the states lies in shells that aren't named, such as most elements' outer s, or in no orbital, as between the atoms. Most metals' empty p shells aren't projected on, so their neighbours' counts and shares take in part of that weight.", "The d shell of La is wide enough to take in part of the neighbours' states, so its weight in the filled states and at the Fermi level can be too high.", "The f shell of La is empty in the free atom, so its count is mixed in from other states, and its weight in the filled states and at the Fermi level depends much on the projection.", "These states are calculated without spin–orbit coupling, which would split In 5p.", "The remaining notes are on the crystal's structure and ground state.", "r²SCAN puts the magnetic metals Cr, Fe and Co too low in energy beside many of their compounds, so one that has been made can seem unstable, most of all where that element is among its competing phases.", "r²SCAN can give a metal moments that are too large, or that the real one lacks, and can choose the wrong order."], "values": {"filled_shells": {"La 5d": {"electrons_per_atom": 2.5, "centre_eV": -2.22, "lower_mark_eV": -5.8, "upper_mark_eV": -0.5}, "La 4f": {"electrons_per_atom": 0.1, "centre_eV": -1.23, "lower_mark_eV": -3.9, "upper_mark_eV": -0.1}, "Fe 3d": {"electrons_per_atom": 6.7, "centre_eV": -2.62, "lower_mark_eV": -3.9, "upper_mark_eV": -0.6}, "In 5s": {"electrons_per_atom": 1.1, "centre_eV": -5.34, "lower_mark_eV": -7.9, "upper_mark_eV": -2.2}, "In 5p": {"electrons_per_atom": 1.9, "centre_eV": -2.75, "lower_mark_eV": -6.8, "upper_mark_eV": -0.7}}, "states_at_the_fermi_level_per_eV_per_atom": 0.34, "mean_states_per_eV_per_atom_in_ranges_from_the_fermi_level": {"−1.5 to 0 eV": 0.6, "−0.3 to 0 eV": 0.44, "0 to 0.3 eV": 0.44, "0 to 1.5 eV": 0.55}, "shares_at_the_fermi_level_percent": {"In 5p": 41, "La 5d": 22, "Fe 3d": 20, "In 5s": 10, "La 4f": 5, "the rest": 3}, "states_at_the_fermi_level_per_eV_per_atom_of_its_element": {"La 5d": 0.41, "La 4f": 0.087, "Fe 3d": 0.74, "In 5s": 0.046, "In 5p": 0.19}}, "structure": {"cell": {"a": 4.737, "c": 12.446}, "sites": [["La", "2g", 0, 0, 0.3065], ["Fe", "1a", 0, 0, 0], ["In", "2e", 0, 0.5, 0.5], ["In", "2h", 0.5, 0.5, 0.3072], ["In", "4i", 0, 0.5, 0.1178]], "relaxed_in": "r²SCAN", "starting_structure": "a guess, made by putting other elements into a known structure and scaling its cell"}, "ground_state": {"method": "r²SCAN", "program": "our DFT code", "energy_above_hull_meV_per_atom": 30, "magnetic_order": "antiferromagnetic"}, "notes_on_the_results": {"notes": ["Within 1.5 eV of the Fermi level the density of states, per eV and atom and averaged over about 0.1 eV, is highest (0.88) at −1.45 eV. It stays above half of that from −2.33 to −0.73 eV, which reaches beyond those 1.5 eV. Within 1.5 eV of the Fermi level it is lowest (0.34) at the Fermi level."]}, "run_times": {"this_property": ["Our DFT code, r²SCAN single point with density of states (22 atoms, 6×6×6 k-mesh, 10×10×10 k-mesh for the density of states, spin-polarised): 1.7 min on 16 vCPUs (AMD EPYC)."]}}